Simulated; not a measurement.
{"series": "Ions by the loss of NMe2 from Ti(NMe2)(OH)ₙ, in the gas", "what_changes": "the number of OH ligands, n", "about": "These values are gathered from the members' own records, and the series may have further members that aren't given here. A pair of members is compared in the methods that have both. The methods disagree on it if two put it in opposite orders, each by more than any stated margin, and it's otherwise too close to tell if one is within that margin. Signs are counted likewise. A percentage is null where the mean size is within the margin. Agreement between methods doesn't show that they're right.", "quantities": [{"quantity": "the threshold at 0 K of dissociative attachment, with the electron on what is lost, in eV", "methods_and_checks": ["A threshold is the least energy that an electron has to bring for the parts at rest, with no barrier or resonance calculated, and a negative one means that the step gives out energy. Single points in PySCF, in a triple-zeta basis with diffuse functions (quadruple zeta for CCSD(T)), on ωB97X-D3(BJ) structures, with a shared spin–orbit shift and, unless the value is vertical, zero-point energy. A member may never have been made. Each ion has the lowest form that any start reached. Other isomers weren't searched for, and may lie lower. Thresholds of attachment aren't checked against measurements."], "members": [{"member": "e⁻ + Ti(NMe2) → Ti + NMe2⁻", "note": "The methods disagree on the spin of Ti: the quintet is lower in r²SCAN-D4, by up to 0.37 eV. The relaxed Ti is taken as the triplet in every method. The doublet of Ti(NMe2) lies too close to its quartet to be sure of its spin.", "ωB97M-V": 2.22, "PBE0-D3(BJ)": 2.7, "r²SCAN-D4": 3.07, "B2GP-PLYP-D3(BJ)": 2.28, "CCSD(T)": 2.31}, {"member": "e⁻ + Ti(NMe2)(OH) → Ti(OH) + NMe2⁻", "note": "The doublet of Ti(OH) lies too close to its quartet to be sure of its spin.", "ωB97M-V": 3.07, "PBE0-D3(BJ)": 3.09, "r²SCAN-D4": 3.13, "B2GP-PLYP-D3(BJ)": 3.24, "CCSD(T)": 3.39}, {"member": "e⁻ + Ti(NMe2)(OH)2 → Ti(OH)2 + NMe2⁻", "ωB97M-V": 3.0, "PBE0-D3(BJ)": 3.03, "r²SCAN-D4": 3.1, "B2GP-PLYP-D3(BJ)": 3.08, "CCSD(T)": 3.24}, {"member": "e⁻ + Ti(NMe2)(OH)3 → Ti(OH)3 + NMe2⁻", "ωB97M-V": 2.39, "PBE0-D3(BJ)": 2.52, "r²SCAN-D4": 2.68, "B2GP-PLYP-D3(BJ)": 2.68, "CCSD(T)": 2.71}], "agreement": {"margin": 0.05, "all methods": {"on_each_member's_sign": {"agree": 4, "disagree": 0}, "on_each_pair's_order": {"agree": 3, "disagree": 1, "too_close_to_tell": 2}}, "PBE0-D3(BJ) against ωB97M-V": {"on_each_member's_sign": {"agree": 4, "disagree": 0}, "on_each_pair's_order": {"agree": 5, "disagree": 1}, "mean_difference": 0.165, "mean_absolute_difference_as_percent_of_the_mean_size": 6.2, "mean_absolute_difference_in_changes_between_members_as_percent_of_their_mean_size": 46.8}, "r²SCAN-D4 against ωB97M-V": {"on_each_member's_sign": {"agree": 4, "disagree": 0}, "on_each_pair's_order": {"agree": 3, "disagree": 1, "too_close_to_tell": 2}, "mean_difference": 0.325, "mean_absolute_difference_as_percent_of_the_mean_size": 12.2, "mean_absolute_difference_in_changes_between_members_as_percent_of_their_mean_size": 81.0}, "B2GP-PLYP-D3(BJ) against ωB97M-V": {"on_each_member's_sign": {"agree": 4, "disagree": 0}, "on_each_pair's_order": {"agree": 6, "disagree": 0}, "mean_difference": 0.15, "mean_absolute_difference_as_percent_of_the_mean_size": 5.6, "mean_absolute_difference_in_changes_between_members_as_percent_of_their_mean_size": 24.7}, "CCSD(T) against ωB97M-V": {"on_each_member's_sign": {"agree": 4, "disagree": 0}, "on_each_pair's_order": {"agree": 6, "disagree": 0}, "mean_difference": 0.243, "mean_absolute_difference_as_percent_of_the_mean_size": 9.1, "mean_absolute_difference_in_changes_between_members_as_percent_of_their_mean_size": 24.4}}}, {"quantity": "the threshold at 0 K of dissociative ionisation, in eV", "methods_and_checks": ["A threshold is the least energy that an electron has to bring for the parts at rest, with no barrier or resonance calculated, and a negative one means that the step gives out energy. Single points in PySCF, in a triple-zeta basis with diffuse functions (quadruple zeta for CCSD(T)), on ωB97X-D3(BJ) structures, with a shared spin–orbit shift and, unless the value is vertical, zero-point energy. A member may never have been made. Each ion has the lowest form that any start reached. Other isomers weren't searched for, and may lie lower. The check that follows covers only the members that are marked as within it. On 16 measured thresholds of dissociative ionisation (of halomethanes, three hydrides and three carbonyls), ωB97M-V is off by a mean of 0.25 eV (2.1%), which passes the limit of 3% that was set beforehand, as do its trends."], "members": [{"member": "e⁻ + Ti(NMe2) → Ti⁺ + NMe2 + 2 e⁻", "note": "ωB97M-V is 0.62 eV from CCSD(T) for this value, so the main value is unsure. The doublet of Ti(NMe2) lies too close to its quartet to be sure of its spin.", "ωB97M-V": 9.28, "PBE0-D3(BJ)": 9.52, "r²SCAN-D4": 9.59, "B2GP-PLYP-D3(BJ)": 9.56, "CCSD(T)": 9.9}, {"member": "e⁻ + Ti(NMe2)(OH) → Ti(OH)⁺ + NMe2 + 2 e⁻", "note": "ωB97M-V is 0.49 eV from CCSD(T) for this value, so the main value is unsure. In PBE0-D3(BJ) and r²SCAN-D4, Ti(OH)⁺ slid away from the electronic state that it started in.", "ωB97M-V": 9.88, "PBE0-D3(BJ)": 9.93, "r²SCAN-D4": 9.96, "B2GP-PLYP-D3(BJ)": 10.13, "CCSD(T)": 10.37}, {"member": "e⁻ + Ti(NMe2)(OH)3 → Ti(OH)3⁺ + NMe2 + 2 e⁻", "ωB97M-V": 10.32, "PBE0-D3(BJ)": 10.26, "r²SCAN-D4": 10.21, "B2GP-PLYP-D3(BJ)": 10.43, "CCSD(T)": 10.59}], "agreement": {"margin": 0.05, "all methods": {"on_each_member's_sign": {"agree": 3, "disagree": 0}, "on_each_pair's_order": {"agree": 3, "disagree": 0}}, "PBE0-D3(BJ) against ωB97M-V": {"on_each_member's_sign": {"agree": 3, "disagree": 0}, "on_each_pair's_order": {"agree": 3, "disagree": 0}, "mean_difference": 0.0767, "mean_absolute_difference_as_percent_of_the_mean_size": 1.2, "mean_absolute_difference_in_changes_between_members_as_percent_of_their_mean_size": 28.8}, "r²SCAN-D4 against ωB97M-V": {"on_each_member's_sign": {"agree": 3, "disagree": 0}, "on_each_pair's_order": {"agree": 3, "disagree": 0}, "mean_difference": 0.0933, "mean_absolute_difference_as_percent_of_the_mean_size": 1.7, "mean_absolute_difference_in_changes_between_members_as_percent_of_their_mean_size": 40.4}, "B2GP-PLYP-D3(BJ) against ωB97M-V": {"on_each_member's_sign": {"agree": 3, "disagree": 0}, "on_each_pair's_order": {"agree": 3, "disagree": 0}, "mean_difference": 0.213, "mean_absolute_difference_as_percent_of_the_mean_size": 2.2, "mean_absolute_difference_in_changes_between_members_as_percent_of_their_mean_size": 16.3}, "CCSD(T) against ωB97M-V": {"on_each_member's_sign": {"agree": 3, "disagree": 0}, "on_each_pair's_order": {"agree": 3, "disagree": 0}, "mean_difference": 0.46, "mean_absolute_difference_as_percent_of_the_mean_size": 4.7, "mean_absolute_difference_in_changes_between_members_as_percent_of_their_mean_size": 33.7}}}, {"quantity": "the threshold at 0 K of dissociative attachment, with the electron on what remains, in eV", "methods_and_checks": ["A threshold is the least energy that an electron has to bring for the parts at rest, with no barrier or resonance calculated, and a negative one means that the step gives out energy. Single points in PySCF, in a triple-zeta basis with diffuse functions (quadruple zeta for CCSD(T)), on ωB97X-D3(BJ) structures, with a shared spin–orbit shift and, unless the value is vertical, zero-point energy. A member may never have been made. Each ion has the lowest form that any start reached. Other isomers weren't searched for, and may lie lower. Thresholds of attachment aren't checked against measurements."], "members": [{"member": "e⁻ + Ti(NMe2) → Ti⁻ + NMe2", "note": "The doublet of Ti(NMe2) lies too close to its quartet to be sure of its spin.", "ωB97M-V": 2.63, "PBE0-D3(BJ)": 2.71, "r²SCAN-D4": 2.64, "B2GP-PLYP-D3(BJ)": 2.86, "CCSD(T)": 2.92}, {"member": "e⁻ + Ti(NMe2)(OH) → Ti(OH)⁻ + NMe2", "ωB97M-V": 2.74, "PBE0-D3(BJ)": 2.85, "r²SCAN-D4": 2.95, "B2GP-PLYP-D3(BJ)": 2.96, "CCSD(T)": 2.98}, {"member": "e⁻ + Ti(NMe2)(OH)3 → Ti(OH)3⁻ + NMe2", "ωB97M-V": 2.67, "PBE0-D3(BJ)": 2.86, "r²SCAN-D4": 2.96, "B2GP-PLYP-D3(BJ)": 2.96, "CCSD(T)": 2.92}], "agreement": {"margin": 0.05, "all methods": {"on_each_member's_sign": {"agree": 3, "disagree": 0}, "on_each_pair's_order": {"agree": 1, "disagree": 0, "too_close_to_tell": 2}}, "PBE0-D3(BJ) against ωB97M-V": {"on_each_member's_sign": {"agree": 3, "disagree": 0}, "on_each_pair's_order": {"agree": 1, "disagree": 0, "too_close_to_tell": 2}, "mean_difference": 0.127, "mean_absolute_difference_as_percent_of_the_mean_size": 4.7, "mean_absolute_difference_in_changes_between_members_as_percent_of_their_mean_size": 100.0}, "r²SCAN-D4 against ωB97M-V": {"on_each_member's_sign": {"agree": 3, "disagree": 0}, "on_each_pair's_order": {"agree": 1, "disagree": 0, "too_close_to_tell": 2}, "mean_difference": 0.17, "mean_absolute_difference_as_percent_of_the_mean_size": 6.3, "mean_absolute_difference_in_changes_between_members_as_percent_of_their_mean_size": 254.5}, "B2GP-PLYP-D3(BJ) against ωB97M-V": {"on_each_member's_sign": {"agree": 3, "disagree": 0}, "on_each_pair's_order": {"agree": 1, "disagree": 0, "too_close_to_tell": 2}, "mean_difference": 0.247, "mean_absolute_difference_as_percent_of_the_mean_size": 9.2, "mean_absolute_difference_in_changes_between_members_as_percent_of_their_mean_size": 63.6}, "CCSD(T) against ωB97M-V": {"on_each_member's_sign": {"agree": 3, "disagree": 0}, "on_each_pair's_order": {"agree": 2, "disagree": 0, "too_close_to_tell": 1}, "mean_difference": 0.26, "mean_absolute_difference_as_percent_of_the_mean_size": 9.7, "mean_absolute_difference_in_changes_between_members_as_percent_of_their_mean_size": 45.5}}}]}